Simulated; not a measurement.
{"formula": "La2O3", "space_group": "P-3m1", "property": "a dopant's or impurity's charge states, levels and formation energy", "of": {"defect": "Zr on La's site"}, "series": ["Guests on La's site in La2O3 (P-3m1)", "Zr on La's site in different crystals"], "results": {"r²SCAN": {"method": {"name": "r²SCAN supercell at one k-point, searched from several starting structures in PBEsol, corrected for its size, and set against HSE06's band edges, with the energies of the states that are stable or nearly so from a larger supercell of 120 atoms", "program": "VASP 6.6.1 for the supercells and the alignment of the band edges, and our DFT code for the host's permittivities, gap in HSE06 and competing phases, with our own scripts for the search, the relaxations and the size correction", "known_error": "As it's run here, against 33 measured levels of 4d and 5d metals on a site (21 in Si or Ge), this method was 0.18 eV off on average, or 14% of the gap (35% at worst), and mostly too high, where guessing mid-gap is 26% off. Any that it didn't find in the gap (5) count as at its edge. That passed our mark. As it's run here, 16 levels of single donors were 0.12 eV from measured ones on average, or 39% of their mean depth. It gave no value for 4 more, which may be the harder ones. The tests of the method as it's run here weren't blind: the calculation, and our rules for which values count, were refined after results on those cases had been seen, though nothing was fitted to them. With earlier builds and no larger supercell, a blind test missed our pass mark on 20 donors, whose depths were 0.15 eV from measured ones on average (75% of the mean depth). Formation energies were checked only for 8 interstitial 3d metals in Si, and were 0.43 eV (16%) from measured ones on average, and mostly too low.", "formation_energies": "They are VASP's, all lowered by 0.08 eV, which is our DFT code's difference from it on single points at a charge of +1, each with its own elements. That is because VASP's PAW files here are lighter."}, "values": {"host_band_gap_in_HSE06_eV": 5.28, "stable_charges": [1, -1], "further_charges_may_be_stable": true, "transition_levels": [{"charges": "+1/-1", "above_valence_band_eV": 4.71, "below_conduction_band_eV": 0.57}], "formation_energy_with_fermi_level_at_valence_band_top_eV": {"+1": -3.2, "-1": 6.23}, "formation_energy_with_fermi_level_in_mid_gap_eV": -0.56, "growth_for_these_energies": {"favours_the_defect": "most", "chemical_potentials_from_elements_at_0_K_eV": {"Zr": -0.11, "La": -0.48}, "in_equilibrium_with": ["solid Zr₃O from the Materials Project", "solid La₂Zr₂O₇ from the Materials Project"]}}, "bader_charges": {"method": "Bader's partition of r²SCAN's density in our DFT code, on VASP's structures and spins, in units of e. They are usually much smaller than formal charges.", "by_the_cell's_charge": {"+1": {"guest": 2.62, "atom_that_it_replaces": 2.09, "nearest_neighbours": [{"element": "O", "count": 6, "mean_charge": -1.38, "in_the_perfect_crystal": -1.39}]}, "−1": {"guest": 1.97, "atom_that_it_replaces": 2.09, "nearest_neighbours": [{"element": "O", "count": 5, "mean_charge": -1.4, "in_the_perfect_crystal": -1.38}]}}}, "second_code": {"method": "Our DFT code repeated the stable states in r²SCAN as single points on VASP's structures and spins, with its own PAW files and its own energies of the elements. It then searched each for a lower electronic state, with the spin free and the atoms held. The structures, the band edges, any change in a larger supercell and any hydrogen-like estimate are taken from the first calculation, so those aren't checked.", "formation_energy_from_the_elements_in_mid_gap": {"VASP_eV": -0.11, "dft_eV": -0.19, "difference_as_percent": -73.8}, "search_by_charge": {"+1": "It found no state more than 0.05 eV lower.", "−1": "It found no state more than 0.05 eV lower."}}}, "HSE06": {"method": {"name": "HSE06 supercell at one k-point, with the atoms relaxed from where r²SCAN left them after a search in PBEsol, and corrected for its size, with r²SCAN's changes of energy in a larger supercell of 120 atoms", "program": "Our DFT code, after the semilocal runs in VASP 6.6.1, with our own scripts for the search, the relaxations and the size correction", "known_error": "As it's run here, against 33 measured levels of 4d and 5d metals on a site (21 in Si or Ge), this method was 0.12 eV off on average, or 10% of the gap (32% at worst), and mostly too high, where guessing mid-gap is 26% off. Any that it didn't find in the gap (6) count as at its edge. That passed our mark. As it's run here, 19 levels of single donors were 0.10 eV from measured ones on average, or 32% of their mean depth. It gave no value for 1 more, which may be the harder ones. The tests of the method as it's run here weren't blind: the calculation, and our rules for which values count, were refined after results on those cases had been seen, though nothing was fitted to them. With an earlier build of VASP, no larger supercell and the atoms held, a blind test missed our pass mark on 20 donors, whose depths were 0.13 eV from measured ones on average (59% of the mean depth)."}, "values": {"host_band_gap_eV": 5.23, "stable_charges": null, "transition_levels": [{"charges": "+1/-1", "above_valence_band_eV": null, "below_conduction_band_eV": null}]}}, "DD-RSH-CAM": {"method": {"name": "DD-RSH-CAM supercell at one k-point, with the atoms relaxed from where r²SCAN left them after a search in PBEsol, and corrected for its size, with r²SCAN's changes of energy in a larger supercell of 120 atoms", "program": "Our DFT code, after the semilocal runs in VASP 6.6.1, with our own scripts for the search, the relaxations and the size correction", "known_error": "As it's run here, against 31 measured levels of 4d and 5d metals on a site (21 in Si or Ge), this method was 0.17 eV off on average, or 13% of the gap (32% at worst), and mostly too high, where guessing mid-gap is 25% off. Any that it didn't find in the gap (6) count as at its edge. That passed our mark. It gave no value for 2 more. As it's run here, 20 levels of single donors were 0.15 eV from measured ones on average, or 50% of their mean depth, and mostly too deep. The tests of the method as it's run here weren't blind: the calculation, and our rules for which values count, were refined after results on those cases had been seen, though nothing was fitted to them. With an earlier build of VASP, no larger supercell and the atoms held, a blind test missed our pass mark on 17 donors, whose depths were 0.19 eV from measured ones on average (79% of the mean depth)."}, "values": {"host_band_gap_eV": 6.23, "stable_charges": null, "transition_levels": [{"charges": "+1/-1", "above_valence_band_eV": null, "below_conduction_band_eV": null}]}}}, "agreement": "This defect has settled charges or levels only in r²SCAN, so no other functional confirms them.", "formation_energy_from_the_elements_in_mid_gap": {"about": "The guest comes from its element at 0 K, and any atom that it replaces returns to its own, so no compound limits their chemical potentials. The Fermi level is in the middle of HSE06's gap, and each method has its own lowest charge there. The elements have r²SCAN's structures and magnetic orders in each method, but for weak moments and moves worth under 0.05 eV, and any change that r²SCAN found in a larger supercell is added in each. Unless it's noted otherwise, the r²SCAN and rev-vdW-DF2 values are VASP's, shifted by our DFT code's difference from it on single points in r²SCAN. The HSE06 value comes from the same code and supercells as its levels, with no dispersion forces. The rev-vdW-DF2 value comes from single points in VASP on r²SCAN's structures and spins, at each charge within 0.5 eV of the lowest in r²SCAN. HSE06's and rev-vdW-DF2's formation energies haven't been checked against measurements. HSE06's value rests on elemental La and Zr, and a hybrid is poorly suited to a metal with partly filled d bands.", "r²SCAN": {"program": "VASP, shifted towards our DFT code", "charge": 1, "energy_eV": -0.19}, "HSE06": {"program": "our DFT code", "charge": 1, "energy_eV": -0.23, "by_charge_with_fermi_level_at_valence_band_top_eV": {"+1": -2.85}}, "rev-vdW-DF2": {"program": "VASP, shifted towards our DFT code", "charge": 1, "energy_eV": 0.06}, "agreement": {"on_the_sign": "too near zero to tell", "spread_eV": 0.29, "spread_as_percent_of_the_mean_size": 181}}, "explaining_quantities": {"about": "These are for the first supercell, and the charges that came out stable, except those whose energy is only an estimate. Each functional relaxes from the last one's structure, and stops once it's predicted to gain under 8 meV more (16 in r²SCAN, after its first step), so distances may be a few hundredths of an Å off its own minimum, or still the last one's. One k-point can split bonds that should be equal, by as much as 6% for a soft centre in a narrow gap, and so a splitting of that size doesn't show a real distortion. A guest's move off its site may be false too. Orbitals are Kohn–Sham ones at the supercell's one k-point, which misses the band edges, and count from that functional's own valence-band top with no correction for the cell's charge, so they aren't transition levels. The nearest atoms needn't all be bonded.", "host_band_edges_on_r²SCAN's_structure_with_the_mean_potentials_aligned": {"r²SCAN": {"valence_band_top_eV": 0.0, "conduction_band_bottom_eV": 4.24}, "HSE06": {"valence_band_top_eV": -0.69, "conduction_band_bottom_eV": 4.59}}, "host_static_permittivity_in_r²SCAN_principal_values": [26.0, 26.0, 26.7], "r²SCAN": {"moments_and_shares": "within VASP's atomic spheres", "nearest_atoms_of_the_replaced_atom_Å": {"O": [2.36, 2.36, 2.36, 2.45, 2.73, 2.73, 2.73]}, "by_charge": {"+1": {"nearest_atoms_Å": {"O": [2.05, 2.17, 2.17, 2.19, 2.23, 2.23, 3.15]}, "guest_off_its_site_Å": 0.24, "largest_move_of_a_host_atom_Å": 0.53, "the_cell's_moment_μB": 0, "highest_filled_orbital": {"eV": -0.03, "percent_on_the_guest": 0}, "lowest_empty_orbital": {"eV": 4.32, "percent_on_the_guest": 4}}, "-1": {"nearest_atoms_Å": {"O": [2.06, 2.07, 2.13, 2.18, 2.29, 3.38, 3.38]}, "guest_off_its_site_Å": 0.49, "largest_move_of_a_host_atom_Å": 0.56, "the_cell's_moment_μB": 0, "highest_filled_orbital": {"eV": 3.43, "percent_on_the_guest": 31}, "lowest_empty_orbital": {"eV": 4.35, "percent_on_the_guest": 1}}}}, "HSE06": {"moments_and_shares": "Hirshfeld's and Voronoi's, in our DFT code", "nearest_atoms_of_the_replaced_atom_Å": {"O": [2.36, 2.36, 2.36, 2.44, 2.73, 2.73, 2.73]}, "by_charge": {"+1": {"is_settled": false, "nearest_atoms_Å": {"O": [2.04, 2.16, 2.16, 2.18, 2.22, 2.22, 3.18]}, "guest_off_its_site_Å": 0.24, "largest_move_of_a_host_atom_Å": 0.54, "the_cell's_moment_μB": 0, "highest_filled_orbital": {"eV": -0.04, "percent_on_the_guest": 0}, "lowest_empty_orbital": {"eV": 5.37, "percent_on_the_guest": 2}}, "-1": {"is_settled": false, "nearest_atoms_Å": {"O": [2.06, 2.06, 2.12, 2.17, 2.3, 3.41, 3.41]}, "guest_off_its_site_Å": 0.51, "largest_move_of_a_host_atom_Å": 0.57, "the_cell's_moment_μB": 0, "highest_filled_orbital": {"eV": 3.94, "percent_on_the_guest": 25}, "lowest_empty_orbital": {"eV": 5.41, "percent_on_the_guest": 1}}}}, "DD-RSH-CAM": {"moments_and_shares": "Hirshfeld's and Voronoi's, in our DFT code", "nearest_atoms_of_the_replaced_atom_Å": {"O": [2.36, 2.36, 2.36, 2.44, 2.73, 2.73, 2.73]}, "by_charge": {"+1": {"is_settled": false, "nearest_atoms_Å": {"O": [2.02, 2.15, 2.16, 2.16, 2.2, 2.2, 3.21]}, "guest_off_its_site_Å": 0.25, "largest_move_of_a_host_atom_Å": 0.56, "the_cell's_moment_μB": 0, "highest_filled_orbital": {"eV": -0.04, "percent_on_the_guest": 0}, "lowest_empty_orbital": {"eV": 6.41, "percent_on_the_guest": 2}}, "-1": {"is_settled": false, "nearest_atoms_Å": {"O": [2.04, 2.04, 2.1, 2.16, 2.3], "La": [3.4, 3.41]}, "guest_off_its_site_Å": 0.52, "largest_move_of_a_host_atom_Å": 0.6, "the_cell's_moment_μB": 0, "highest_filled_orbital": {"eV": 4.27, "percent_on_the_guest": 25}, "lowest_empty_orbital": {"eV": 6.44, "percent_on_the_guest": 1}}}}}, "structure": {"host": {"relaxed_in": "r²SCAN", "relaxed_by": "our DFT code", "cell": {"a": 3.935, "c": 6.127}, "sites": [["La", "2d", "1/3", "2/3", 0.2462], ["O", "1a", 0, 0, 0], ["O", "2d", "1/3", "2/3", 0.6461]], "starting_structure": "a calculated one from the Materials Project"}, "defect_in_r²SCAN": {"supercell_vectors_Å": [[7.871, 0.0, -6.127], [-3.935, 6.816, -6.127], [3.935, 6.816, 6.127]], "the_16_nearest_atoms_from_the_guest_by_charge_Å": {"+1": [["O", -1.71, -0.97, 0.58], ["O", 1.91, -0.9, 0.48], ["O", 0.27, 2.09, 0.49], ["O", 0.1, 0.05, 2.19], ["O", 0.09, -1.69, -1.45], ["O", -1.39, 0.99, -1.43], ["O", 2.26, 1.28, -1.79], ["La", -1.83, -1.0, 3.04], ["La", -1.72, -1.0, -3.13], ["La", -1.88, -3.25, -0.14], ["La", 2.04, -1.05, 2.98], ["La", 0.2, 2.29, 2.98], ["La", -3.77, 0.09, -0.15], ["La", -1.66, 3.44, -0.12], ["La", 2.12, -3.25, -0.11], ["La", 2.12, -0.95, -3.13]], "-1": [["O", -0.51, 1.98, 0.29], ["O", 1.47, -1.43, 0.27], ["O", 1.24, 0.71, -1.58], ["O", -0.38, -0.24, 2.13], ["O", -2.0, -1.1, 0.19], ["O", -2.48, 1.13, -2.0], ["O", -0.31, -2.7, -2.02], ["La", -0.23, 2.03, 2.75], ["La", 1.64, -1.26, 2.75], ["La", 1.56, 3.12, -0.29], ["La", 3.49, -0.2, -0.26], ["La", -2.3, -1.28, 2.82], ["La", -0.41, 2.06, -3.31], ["La", 1.59, -1.38, -3.32], ["La", -2.33, 3.28, -0.37], ["La", 1.64, -3.68, -0.38]]}}}, "notes": {"on all the methods": ["Charges from +1 to −1 were calculated, in a supercell of 60 atoms whose images lie 10.0 Å apart. There, at one mean-value k-point, away from Γ, VASP relaxed 43 defect structures with PBEsol, and then, with r²SCAN, the best at each charge that the defect held. A relaxation stops, often at its first step in the second functional, once it is predicted to gain under 4 meV more in the first or 8 meV in the second (16 after its first step), and that gain is counted. One that runs out of steps may have up to 50 meV left. The size correction (after Kumagai and Oba) uses a static permittivity of 26 to 27 by axis. Of the structures in PBEsol, 28 began from random distortions, at charges of +1, 0 and −1. Where PBEsol left other forms near the best there, the lowest few were relaxed in r²SCAN too. Last, three in PBEsol began from the best structure of a nearby charge. That stage found no clearly lower state that is counted.", "Only the nearest neighbours are listed, so longer bonds may be left out.", "Every value leaves out spin–orbit coupling, which in r²SCAN hardly changes the host's gap.", "The host was relaxed with its symmetry kept. On a coarser k-mesh that both codes took, VASP's gap with the supercell's PAW files differs from our DFT code's in HSE06 by +0.012 eV (+0.2%), and in DD-RSH-CAM by +0.013 eV (+0.2%).", "DD-RSH-CAM's share of exact exchange comes from the electronic permittivity in r²SCAN, and wasn't made self-consistent. Fitted to the screening in the random-phase approximation on r²SCAN's bands, its inverse range is 1.44 Å⁻¹.", "The search can still miss a lower structure. In 91 settled defects of a random sample, twelve further random starting structures at each charge that they held lowered the least energy at some Fermi level by over 0.1 eV in 11, in r²SCAN's first supercell. The median of those falls was 0.4 eV (17% of the gap), and the largest 1.9 eV. Counting unstable charges too, 27 of 424 states fell by over 0.1 eV. This record's values include no such further random structures.", "To scale any error here, 0.1 eV is 1.9% of this crystal's gap in HSE06. The tests and other runs of ours that the methods' notes cite mostly used earlier builds of the programs."], "on r²SCAN": ["Aligned by the mean electrostatic potential, HSE06's valence-band top lies 0.69 eV below r²SCAN's, and its conduction-band bottom 0.35 eV above r²SCAN's, whose gap is 4.24 eV with the supercell's settings. Unless it is said below, a deep level stays put while those edges move, so its depth changes by that edge's shift.", "With r²SCAN, VASP also relaxed the states that are stable or nearly so in a larger supercell, of 120 atoms whose images lie 13.6 Å apart, and corrected them likewise. That changed their energies by −0.06 eV at +1 and 0.00 eV at −1. The results include those changes, while the structures are the first cell's. Any other charge takes the change of the nearest one that was repeated. Counting from the valence-band top, the first cell alone gave (+1/−1) unsettled at 4.69 eV.", "The level (+1/−1) is where those two charges cross, but the charge 0 may be stable between them, since no sure result came of the search for a distortion that traps its electron. The charge of −1 may not be stable at all, since the state at a charge of 0 may lie lower.", "At a charge of +1, it has 6 O at 2.05 to 2.23 Å, where La had 7 O at 2.37 to 2.73 Å (of which 1 O is now 3.15 Å away). At a charge of −1, it has 5 O at 2.06 to 2.29 Å, where La had 7 O at 2.37 to 2.73 Å (of which 2 O are now 3.38 Å away), and lies 0.5 Å off the site.", "Where Zr has a partly filled d or f shell, its levels are less sure, since r²SCAN misplaces such a shell. Much of the conduction-band bottom lies on La, whose 4f levels r²SCAN misplaces, so the defect's levels are less sure than usual. No sure result came of the search for a distortion that traps an electron at a charge of +1, so a lower state at a charge of 0 may have been missed.", "These further numbers aren't settled. A state at a charge of 0 isn't counted, since a carrier might trap itself more deeply. If it is counted, then by r²SCAN's own states, at +1, 0 and −1, the metastable (+1/0) lies 0.56 eV below the conduction-band bottom. At a charge of 0 the search for a trapped electron found one that is bound by 0.69 eV, but its atoms hadn't come to rest. The distortion that traps the electron costs 1.07 eV, so that its light would peak at 3.52 eV.", "O₂ is taken as no richer than at 1000 K and 1 bar, and all else is at 0 K. With the Fermi level less than 3.20 eV above the valence-band top its energy is below zero, so it would form until it had pushed the Fermi level back.", "HSE06 often makes so wide a gap too narrow, by a few tenths of an eV or, in the widest, by over 2 eV, so levels may lie further from one edge or both than is given, and one just inside the true gap may be missed. The edges' error also passes into the formation energies of charged states, and of those with a shallow or localised carrier.", "The chemical potentials rest on energies at 0 K in r²SCAN, by our DFT code, of the elements, the host and any competing phases, each relaxed within its symmetry and searched for lower magnetic states in small cells. Those phases were picked from lists of known and predicted crystals by earlier calculations and learned potentials' estimates, so one may have been missed. Unmeasured cells that seem to be only the host with a little of the guest weren't counted."], "on HSE06": ["Our DFT code then relaxed the perfect cell and three of the defect's structures in HSE06, on the same lattice. The perfect cell's atoms moved by up to 0.01 Å, which gained 0.01 eV, and the defect's structures were given the same moves beforehand. The valence-band top and the gap of 5.23 eV are HSE06's by our DFT code for the crystal's own cell, whose atoms were relaxed likewise, but on a k-mesh and with its symmetry kept. That narrowed the gap by 0.05 eV.", "At each structure's end our DFT code searched for a lower electronic state, with the net spin free. The atoms were held in that search, so it can miss a state that is lower only once they have moved. For the states that count it found none more than 0.03 eV lower.", "With r²SCAN, VASP also relaxed the states that are stable or nearly so in a larger supercell, of 120 atoms whose images lie 13.6 Å apart, and corrected them likewise. That changed their energies by −0.06 eV at +1 and 0.00 eV at −1. HSE06 wasn't run in that cell, and its energies at those charges are given the same changes. Any other charge takes the change of the nearest one that was repeated.", "As the Fermi level rises through the gap, the defect's charge seems to go from +1 to −1. (+1/−1) isn't settled: at a charge of 0, no sure result came of the search for a distortion that traps its electron. Whatever that state's energy, the charges +1 and −1 cross 4.74 eV above the valence-band top and 0.49 eV below the conduction-band bottom, so the donor level is at least that deep. The charge of −1 may not be stable at all, since the state at a charge of 0 may lie lower.", "Counting from the valence-band top, the study from r²SCAN's energies, in HSE06's gap of 5.28 eV on r²SCAN's structure, has (+1/−1) unsettled at 4.71 eV.", "At a charge of +1, it has 6 O at 2.04 to 2.22 Å, where La had 7 O at 2.36 to 2.73 Å (of which 1 O is now 3.18 Å away). At a charge of −1, it has 5 O at 2.06 to 2.30 Å, where La had 7 O at 2.36 to 2.73 Å (of which 2 O are now 3.41 Å away), and lies 0.5 Å off the site.", "The defect's own relaxation in HSE06 gained 0.01 eV at +1 and 0.03 eV at −1.", "Where Zr has a partly filled d or f shell, its levels are less sure, since its starting structures and spins come from semilocal functionals, and a hybrid too can misplace such a shell. Much of the conduction-band bottom lies on La, whose 4f levels r²SCAN misplaces, so the defect's levels are less sure than usual. No sure result came of the search for a distortion that traps an electron at a charge of +1, so a lower state at a charge of 0 may have been missed.", "These further numbers aren't settled. A state at a charge of 0 isn't counted, since a carrier is held only weakly or loosely, and a distortion that wasn't calculated might trap it. If it is counted, then by HSE06's own states, at +1, 0 and −1, the metastable (+1/0) lies 0.47 eV below the conduction-band bottom, and the uncounted state at a charge of 0 misses being stable by 0.02 eV.", "HSE06 often makes so wide a gap too narrow, by a few tenths of an eV or, in the widest, by over 2 eV, so levels may lie further from one edge or both than is given, and one just inside the true gap may be missed."], "on DD-RSH-CAM": ["Our DFT code then relaxed the perfect cell and three of the defect's structures in DD-RSH-CAM, on the same lattice. The perfect cell's atoms moved by up to 0.01 Å, which gained 0.03 eV, and the defect's structures were given the same moves beforehand. The valence-band top and the gap of 6.23 eV are DD-RSH-CAM's by our DFT code for the crystal's own cell, whose atoms were relaxed likewise, but on a k-mesh and with its symmetry kept. That narrowed the gap by 0.07 eV. DD-RSH-CAM's share of exact exchange falls from 100% at short range to 22% at long range, which is the inverse of the crystal's electronic permittivity, and is half way between at 0.3 Å.", "At each structure's end our DFT code searched for a lower electronic state, with the net spin free. The atoms were held in that search, so it can miss a state that is lower only once they have moved. For the states that count it found none more than 0.03 eV lower.", "With r²SCAN, VASP also relaxed the states that are stable or nearly so in a larger supercell, of 120 atoms whose images lie 13.6 Å apart, and corrected them likewise. That changed their energies by −0.06 eV at +1 and 0.00 eV at −1. DD-RSH-CAM wasn't run in that cell, and its energies at those charges are given the same changes. Any other charge takes the change of the nearest one that was repeated.", "As the Fermi level rises through the gap, the defect's charge seems to go from +1 to −1. (+1/−1) isn't settled: at a charge of 0, no sure result came of the search for a distortion that traps its electron. Whatever that state's energy, the charges +1 and −1 cross 5.44 eV above the valence-band top and 0.79 eV below the conduction-band bottom, so the donor level is at least that deep. The charge of −1 may not be stable at all, since the state at a charge of 0 may lie lower.", "Counting from the valence-band top, the study from r²SCAN's energies, in HSE06's gap of 5.3 eV, has (+1/−1) unsettled at 4.71 eV.", "At a charge of +1, it has 6 O at 2.02 to 2.20 Å, where La had 7 O at 2.36 to 2.73 Å (of which 1 O is now 3.21 Å away). At a charge of −1, it has 5 O at 2.04 to 2.30 Å, where La had 7 O at 2.36 to 2.73 Å (of which 2 O are now 3.44 Å away), and lies 0.5 Å off the site.", "The defect's own relaxation in DD-RSH-CAM gained 0.03 eV at +1 and 0.05 eV at −1.", "Where Zr has a partly filled d or f shell, its levels are less sure, since its starting structures and spins come from semilocal functionals, and a hybrid too can misplace such a shell. Much of the conduction-band bottom lies on La, whose 4f levels r²SCAN misplaces, so the defect's levels are less sure than usual. No sure result came of the search for a distortion that traps an electron at a charge of +1, so a lower state at a charge of 0 may have been missed.", "These further numbers aren't settled. A state at a charge of 0 isn't counted, since a carrier is held only weakly or loosely, and a distortion that wasn't calculated might trap it. If it is counted, then by DD-RSH-CAM's own states, at +1, 0 and −1, the metastable (+1/0) lies 0.76 eV below the conduction-band bottom, and the uncounted state at a charge of 0 misses being stable by 0.03 eV.", "In our tests on oxides of Zn, Cd or main-group metals, DD-RSH-CAM's gap was usually wider than the measured one, in nine of them by 0.7 eV on average. So this gap may be too wide, and levels may lie nearer one edge or both than is given."]}, "run_times": ["HSE06 single point, with a search for lower states, in our DFT code (60 atoms): 315 s on 8 vCPUs (AMD EPYC).", "HSE06 relaxation, with a search for lower states, in our DFT code, 4 runs (60 atoms): 194 to 1,026 s each on 8 vCPUs (AMD EPYC, Intel Xeon).", "HSE06 band edges of the host in our DFT code (5 atoms): 12 s on 16 vCPUs (AMD EPYC).", "HSE06 relaxation of the host's own cell in our DFT code (5 atoms): 23 s on 8 vCPUs (AMD EPYC).", "HSE06 band edges of the host in our DFT code (5 atoms): 26 s on 8 vCPUs (AMD EPYC).", "DD-RSH-CAM single point, with a search for lower states, in our DFT code (60 atoms): 382 s on 8 vCPUs (AMD EPYC).", "DD-RSH-CAM relaxation, with a search for lower states, in our DFT code, 4 runs (60 atoms): 399 to 958 s each on 8 vCPUs (AMD EPYC).", "DD-RSH-CAM band edges of the host in our DFT code (5 atoms): 14 s on 16 vCPUs (AMD EPYC).", "DD-RSH-CAM relaxation of the host's own cell in our DFT code (5 atoms): 40 s on 8 vCPUs (Intel Xeon).", "DD-RSH-CAM band edges of the host in our DFT code (5 atoms): 98 s on 8 vCPUs (Intel Xeon).", "HSE06 single point of a reference in our DFT code, 2 runs (2 to 4 atoms): 41 to 67 s each on 8 vCPUs (AMD EPYC).", "r²SCAN single point, with a search for lower states, in our DFT code, 3 runs (60 atoms): 40 to 210 s each on 8 vCPUs (AMD EPYC, Intel Xeon).", "r²SCAN single point of a reference in our DFT code, 2 runs (2 to 4 atoms): 5 to 8 s each on 8 vCPUs (AMD EPYC)."]}